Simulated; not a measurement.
{"formula": "Ba3Pd2Bi3", "space_group": "Cmcm", "property": "optical response and colour of a metal", "method": {"name": "r²SCAN+rVV10", "program": "dft", "known_error": "In our tests on 21 metals, its reflectance near 633 nm missed the measured one by 4 percentage points in the median, but by 19 to 28 in copper, TiN and AuAl₂, and in an earlier test by 38 in VN."}, "notes": ["The spectrum is that of independent particles, without local fields or spin–orbit coupling. The free electrons' damping isn't calculated, but taken as 0.1 eV. The transitions between bands are smeared by 0.1 eV, and their lifetimes, which would smooth peaks and dips, are left out.", "A reflectance is a flat surface's at normal incidence, and the colour is that of its mirror reflection in daylight. They and ε are means over polarisations. The film is free-standing and has that mean ε, and the sunlight is AM1.5G. The sphere is far smaller than the wavelength, and a value for a range is a mean over photon energy. The dip is the lowest clear local minimum from 390 to 750 nm, and its place is only rough.", "The lowest plasmon is taken as the first energy at which ε₁ rises through zero with an ε₂ under 2, or under 5 if that zero is sharp. The strongest peak of energy loss can lie far higher. Over 8 eV ε₁ often grazes zero, so the plasmon can be many eV wide, and another zero could have counted. Its energy hasn't been tested against measurement."], "structure": {"cell": {"a": 4.961, "b": 12.075, "c": 16.75}, "sites": [["Ba", "4c", 0, 0.1246, 0.25], ["Ba", "8f", 0, 0.4121, 0.1096], ["Pd", "8f", 0, 0.2979, 0.5965], ["Bi", "4c", 0, 0.8204, 0.25], ["Bi", "8f", 0, 0.1293, 0.0342]], "relaxed_in": "r²SCAN+rVV10", "starting_structure": "a calculated one from the Alexandria database"}, "values": {"unscreened_plasma_energy_of_free_electrons_eV": 2.32, "least_unscreened_plasma_energy_over_polarisations_eV": 2.05, "polarisation_of_plasmon_and_onset": "along a", "lowest_plasmon_eV": 10.88, "interband_onset_eV": null, "reflectance_percent": {"450 nm": 41, "550 nm": 36, "633 nm": 35, "650 nm": 37}, "permittivity_at_633_nm": {"ε1": 5.1, "ε2": 9.2}, "dip_in_reflectance": {"wavelength_nm": 600, "reflectance_percent": 32}, "interband_ε2": {"0.5 eV": 20, "0.75 eV": 14, "1 eV": 13, "1.25 eV": 15, "1.5 eV": 12, "2 eV": 8.6, "3 eV": 11, "5 eV": 6.4}, "colour_CIELAB": {"L*": 67, "a*": -3, "b*": -6, "C*": 7}, "sunlight_absorbed_by_an_opaque_piece_percent": 59, "daylight_through_a_10_nm_film_percent": 39, "width_of_hyperbolic_range_eV": 0.0, "absorption_of_a_small_sphere_in_water_um2_per_um3": {"400 to 700 nm": 14, "700 to 1350 nm": 7.1}, "mean_interband_ε2_from_800_to_2500_nm": 15}, "ground_state": {"method": "r²SCAN+rVV10", "program": "dft", "energy_above_hull_meV_per_atom": 32, "magnetic_order": "none"}, "notes_on_the_results": {"notes": ["The free electrons' plasma energy is 2.32 eV (2.7 along a, 2.1 along b and 2.1 along c). The plasmon is given for light polarised along a, where the crystal conducts best. That polarisation's ε₁ first rises through zero at 0.73 eV, but with an ε₂ of 15 that is too damped to count as a plasmon. The lowest zero that is sharp, or has little loss, is the plasmon at 10.88 eV.", "Up to 8 eV, the mean ε₂ of the transitions between bands has a local peak of 14 at 2.5 eV. For light polarised along a, the ε₂ of the transitions between bands is already over 1 at 0.3 eV, the lowest energy that is looked at, so no onset is given. A clear window, in which it stays under 1 just above the plasmon, is looked for only where the plasmon lies under 5 eV.", "At 633 nm, depending on the polarisation, it reflects 35% along a, 37% along b and 34% along c, a contrast of 3 points.", "Between 0.5 and 5 eV, a small sphere of it in water absorbs with its most prominent peak at 1.96 eV, where its cross-section for each volume is 12 μm² per μm³ and ε is 2.6 + 9.4i for the polarisation that absorbs most. By 5 eV that cross-section has risen further, to 68. The sphere's plasmon needs ε₁ near −3.5 and a small ε₂.", "From 3.96 eV to 5.27 eV, ε₁ is negative for one polarisation and positive for another, and that is the widest of several such stretches. But to count as hyperbolic it has to be larger in size than ε₂ in both, and no such range is 0.05 eV wide. Within that stretch it comes nearest at 4.20 eV, where ε is 1.0 + 8.8i along a, −1.1 + 8.0i along b and −0.42 + 9.5i along c."]}, "run_times": {"this_property": ["r²SCAN+rVV10 single point with independent-particle optics (16 atoms, 180 k-points, 297 bands, k·p interpolation between the k-points): 4.2 min on 16 vCPUs (Intel Xeon)."]}}